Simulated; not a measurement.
{"formula": "ScAu", "space_group": "Pm-3m", "property": "relaxed structure and ground state", "method": {"name": "HSEsol", "program": "dft", "in_general": "The crystal is relaxed with density functional theory in a plane-wave PAW code, using HSEsol, a hybrid of PBEsol with a quarter of exact exchange at short range, with spin. DFT starts from a learned potential's guess (PET-MAD or PET-OMat) where that lies near the starting structure, and from the starting structure too where the guess goes far. A few collinear magnetic orders are tried wherever a moment survives, and the relaxation keeps the starting symmetry unless such an order lowers it. All this is at 0 K, for perfectly ordered crystals, without zero-point energy, spin–orbit coupling, a Hubbard U or long-range dispersion forces. Here r²SCAN relaxes each crystal first and searches its magnetic orders. HSEsol then relaxes it again on a coarser k-mesh, and its energy is corrected to the usual mesh by the change that r²SCAN shows between the two. In HSE06, where we tested it, that leaves an error of about 2 meV per atom in an insulator, and up to 20 in a metal. Where both functionals give a crystal no moments and a gap of over 0.15 eV, and r²SCAN shows that the coarser mesh displaces its structure, that is corrected in the same way.", "caveats": ["HSEsol keeps HSE06's screening length, which HSE06's authors chose partly by its agreement with 13 solids' measured band gaps."]}, "notes": ["HSEsol began from r²SCAN's result, and ran on a coarser k-mesh. Its energy is corrected to the usual mesh by the change that r²SCAN shows between the two, which in a metal leaves it uncertain by 5 to 20 meV per atom."], "values": {"volume_Å3_per_atom": 18.98, "density_g_per_cm3": 10.58, "formation_energy_eV_per_atom": -0.846, "band_gap_eV": 0.0, "magnetic_order": "none"}, "structure": {"cell": {"a": 3.361}, "sites": [["Sc", "1a", 0, 0, 0], ["Au", "1b", 0.5, 0.5, 0.5]], "relaxed_in": "HSEsol", "starting_structure": "a measured one from the Crystallography Open Database", "before_relaxation": {"space_group": "Pm-3m", "cell": {"a": 3.37}, "sites": [["Sc", "1a", 0, 0, 0], ["Au", "1b", 0.5, 0.5, 0.5]]}}, "measured": ["Measured at an unlisted temperature: a = 3.370 Å (Transactions of the Metallurgical Society of AIME 224, 1082, 1962; COD 1510291). The relaxed volume is 0.8% smaller."], "notes_on_the_results": {"notes": ["Relaxed ScAu: space group Pm-3m, 2 atoms in the primitive cell, 18.98 Å³ per atom, 10.58 g/cm³", "Neighbours: Sc has 8 Au at 2.91 Å and 6 Sc at 3.36 Å. Au has 8 Sc at 2.91 Å and 6 Au at 3.36 Å.", "Formation energy: −0.846 eV per atom, from hcp Sc (space group P6_3/mmc, ferromagnetic in the lowest state that our search found in HSEsol, unlike the real metal) and fcc Au (space group Fm-3m).", "Magnetism: no moments. No lower state with moments came from a search in r²SCAN.", "r²SCAN had relaxed the crystal to 19.38 Å³ per atom.", "Band gap (HSEsol): none, so it is a metal."]}, "run_times": {"this_calculation": ["r²SCAN single point, 12 runs: from 1 s (2 atoms, 1,372 k-points, light settings) to 22 s (4 atoms, 1,024 k-points, spin-polarised, light settings) on 4 vCPUs, summing to 59 s.", "r²SCAN relaxation, 2 runs (2 atoms, 4 steps): 6 s (2,916 k-points) and 9 s (5,488 k-points) on 4 vCPUs (AMD EPYC).", "HSEsol relaxation (2 atoms, 1,024 k-points, 5 steps): 3.2 min on 16 vCPUs (Intel Xeon).", "Together these used 57 vCPU-minutes."]}}